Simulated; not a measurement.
{"subject": "A step of wet etching: the Si–O bond of Si(CH=CH₂)(OH)₂–OSiH₃, attacked in water by HF₂⁻, with 3 further water molecules", "context": "The cluster is a free molecule that stands for one site of a low-k film or a silane's monolayer, with no lattice to hold it. The etchant is met in buffered and dilute HF. Clusters and etchants are crossed systematically, so this needn't be a workable etch, and one step's rate isn't a film's etch rate.", "cluster_smiles": "C=C[Si:1](O)(O)[O:2][SiH3]", "etchant_smiles": "[F-:3].F", "numbered_atoms": "1 is the centre, 2 leaves it, and 3 or an atom like it attacks. Protons on N, O, S and halogens are free to move, so the names are of the starting forms.", "total_charge": -1, "method": {"search": "A learned potential (OrbMol-v2), with a correction for the solvent that we fitted to DFT, searched at random for the complexes, intermediates and saddles, with protons passing directly or by way of the other molecules. It kept only paths on which the named etchant breaks the named bond, though a water may bind the centre too, and which leave the cluster's other bonds whole. So an attack by another of the molecules, on another bond or on a capping group may be faster. Most of that search ran on a quicker network that we taught to copy the potential, which then refined the lowest. All structures are closed shells, so no path by way of radicals, or of the solid's own electrons and holes, was searched.", "structures_and_vibrations": "B3LYP-D4 in PySCF, in a C-PCM continuum of water with SMD's radii (but at least 2 Å for metals), then converged the lowest candidates, followed each saddle downhill to both its ends by relaxations in short steps, and gave the vibrations, by differences of its forces. Its basis is def2-SVP on H to F, and def2-TZVP on heavier atoms without the main groups' f functions, with diffuse functions on N, chalcogens and halogens. Every structure, vibration and energy here is from DFT or beyond. ", "energies": "Final energies are single points by PySCF, in the def2-TZVPD basis with density fitting, in SMD's continuum of water at 25 °C, with SMD18's radii for Br and I and at least 2 Å for each metal. Elements past Kr have def2's scalar-relativistic core potentials, and there is no other relativity, no spin–orbit coupling and no counterpoise correction. The second continuum is C-PCM, with 1.2 times the van der Waals radii (1.32 Å for H, and at least 2.4 Å for metals) and no surface tensions. The values in a vacuum are on the same structures. There most ions with two or more negative charges don't bind their last electrons, which only the basis holds in. CCSD(T) is a composite estimate of its basis limit in a vacuum, with ωB97M-V's solvation energy added: Hartree–Fock in quadruple zeta, MP2's correlation extrapolated from triple and quadruple zeta (both by PySCF), and Psi4's DLPNO-CCSD(T) less its local MP2 in triple zeta, with its normal cut-offs, but for a tight one on pairs and looser ones on triples. The bases are jun-cc-pV(n+d)Z for H, B to F and Al to Cl, cc-pwCVnZ for the d block, and aug-cc-pwCVnZ less its highest diffuse shell for the heavier p block, with core potentials from Cu on. The d block's outer cores and the heavier p block's d shells are correlated, and other cores are frozen. On 14 small reactions of ours, the local approximation was 0.014 eV (0.6% of their mean size) from canonical CCSD(T) on average, and at most 0.04 eV (3%), and bound every complex a little too weakly.", "charges_and_bond_orders": "Charges, Wiberg's bond orders (both in intrinsic atomic orbitals) and frontier levels are ωB97M-V's in SMD. Atoms are numbered by their lines in that point's own structure, and angles are in degrees.", "free_energies": "A free energy adds to each method's energy the zero-point and thermal terms of a rigid rotor and harmonic oscillator, with Grimme's free-rotor entropy for soft modes, at 1 mol/L. Each state is the lowest arrangement that was found for it, with no symmetry number or entropy of conformers, so values are for one bond. Changes of conformer and of hydrogen bonds, the moves of protons away from an intermediate's centre or within the reactants' and products' complexes, and a metal's uptake of water are all taken to be fast.", "barriers_and_rates": "The barrier is the largest rise in free energy along the path, from the separate reactants, their complex, or any intermediate that is reached before that rise's top. B3LYP-D4, with estimated thermal terms, judges which minima off the path are so reached. But where such a minimum seemed deep enough to raise the barrier, and its way in lay within about 30 kJ/mol of that top, ωB97M-V at 25 °C settles it for all methods. Every method's barrier is along the path that is lowest by ωB97M-V, which needn't be its own lowest. Rates are Eyring's, with no tunnelling or recrossing. The continuum is that of pure water at 25 °C at every temperature, which is a rough stand-in for a hot or concentrated bath, and its own entropy is counted in the energy. Bringing molecules together costs a gas's entropy here, so a barrier from the separate reactants probably grows too fast with temperature, by roughly 15 kJ/mol in 100 K, and these rates give no reliable activation energy."}, "known_errors": "These calculations missed their check against measurements, in every method. On 31 measured rates of molecules in water, ωB97M-V's barriers are 13 kJ/mol (17%) off on average, which is over a hundredfold in rate. It orders 49 of 53 clearly different pairs of molecules' rates rightly, but its differences are about as far off as the measured ones are large. Against 19 etch rates of Si, Ge and their compounds, each taken as one site's barrier, it's 27 kJ/mol (30%) off, and orders only 16 of 21 clear pairs rightly, so it doesn't predict selectivities. Its 22 activation energies are 30 kJ/mol (51%) too low on average. No molecule tested an oxidation, fluoride's attack on Si, or any bond of Si or Ge but Si–O, and nothing tested HfO₂, ZrO₂, a low-k film or any III–V compound but AlN. For Si–O bonds, ωB97M-V's barriers are 13 kJ/mol (19%) too high on average for four methylsiloxanes with H₃O⁺ and OH⁻, but 30 (30%) too low against six etch rates of silica. In our own tests, three new searches in place of the one, with an earlier and less thorough way of following them up, moved 102 barriers by 4 kJ/mol (6%) on average, 13 of them by over 10, and by at most 26. Converging and vibrating the structures again in a triple-zeta basis on every atom moved 21 smaller cases' barriers by 1.2 kJ/mol (1.4%) on average, and by at most 4. The forces leave out the grid's response. Adding it, on a finer grid, moved 34 structures' free energies by 0.3 kJ/mol on average (0.4% of a typical barrier), and by at most 3.", "separate_reactants": {"about": "The zero of every level is the cluster alone at 1 mol/L, and the etchant together with its waters at 1 mol/L, each in the continuum. The etchant's waters are arranged as in a further search, for forms with fewer hydrogen bonds, whose softer vibrations lower the free energy. ", "cluster": {"centre": "Si3", "centre's_charge": 1.85, "centre's_neighbours": [{"atoms": "Si3–O6", "group": "O(Si), which leaves", "length_ang": 1.632, "bond_order": 0.72, "charge": -1.02, "hydrogen_bonds_accepted": 0}, {"atoms": "Si3–C2", "group": "CH(C)", "length_ang": 1.841, "bond_order": 0.78, "charge": -0.62, "angle_from_the_leaving_atom": 110}, {"atoms": "Si3–O4", "group": "OH", "length_ang": 1.647, "bond_order": 0.74, "charge": -0.91, "hydrogen_bonds_accepted": 0, "angle_from_the_leaving_atom": 108}, {"atoms": "Si3–O5", "group": "OH", "length_ang": 1.642, "bond_order": 0.76, "charge": -0.91, "hydrogen_bonds_accepted": 0, "angle_from_the_leaving_atom": 112}], "highest_filled_eV": -10.318, "lowest_empty_eV": 0.797}, "etchant_with_its_waters": {"molecules": "HF₂⁻ + 3 H₂O", "highest_filled_eV": -11.33, "imaginary_modes_counted_as_real_per_cm": ["52i"]}}, "mechanism": "associative: the centre takes a new group, and the bond breaks afterwards", "lowest_path_found": [{"point": "the reactants' complex", "molecules": "Si₂C₂H₈O₃ + HF₂⁻ + 3 H₂O", "free_energy_at_25_C_kJ_per_mol": {"ωB97M-V": 24.0, "PBE0-D3(BJ)": 15.5, "r²SCAN-D4": 12.2, "LC-ωPBE-D3(BJ)": 25.3, "ωB97M-V in C-PCM": 14.9}, "energy_without_thermal_terms_by_ωB97M-V_kJ_per_mol": -50.9, "centre": "Si3", "centre's_charge": 1.82, "centre's_neighbours": [{"atoms": "Si3–O6", "group": "O(Si), which leaves", "length_ang": 1.635, "bond_order": 0.71, "charge": -1.02, "hydrogen_bonds_accepted": 0}, {"atoms": "Si3–C2", "group": "CH(C)", "length_ang": 1.845, "bond_order": 0.77, "charge": -0.61, "angle_from_the_leaving_atom": 109}, {"atoms": "Si3–O4", "group": "OH", "length_ang": 1.647, "bond_order": 0.73, "charge": -0.91, "hydrogen_bonds_accepted": 1, "angle_from_the_leaving_atom": 105}, {"atoms": "Si3–O5", "group": "OH", "length_ang": 1.633, "bond_order": 0.8, "charge": -0.94, "hydrogen_bonds_accepted": 0, "angle_from_the_leaving_atom": 112}]}, {"point": "saddle 1", "what": "Between the two ends of its descents, Si3–F8 forms.", "unstable_mode_per_cm": "144i", "that_mode_mostly_changes": ["Si3–F8"], "free_energy_at_25_C_kJ_per_mol": {"ωB97M-V": 59.2, "PBE0-D3(BJ)": 60.0, "r²SCAN-D4": 48.2, "LC-ωPBE-D3(BJ)": 67.1, "ωB97M-V in C-PCM": 59.2}, "energy_without_thermal_terms_by_ωB97M-V_kJ_per_mol": -25.6, "centre": "Si3", "centre's_charge": 1.8, "centre's_neighbours": [{"atoms": "Si3–O6", "group": "O(Si), which leaves", "length_ang": 1.675, "bond_order": 0.64, "charge": -1.03, "hydrogen_bonds_accepted": 0}, {"atoms": "Si3–C2", "group": "CH(C)", "length_ang": 1.862, "bond_order": 0.75, "charge": -0.6, "angle_from_the_leaving_atom": 102}, {"atoms": "Si3–O4", "group": "OH", "length_ang": 1.66, "bond_order": 0.73, "charge": -0.92, "hydrogen_bonds_accepted": 0, "angle_from_the_leaving_atom": 99}, {"atoms": "Si3–O5", "group": "OH", "length_ang": 1.673, "bond_order": 0.7, "charge": -0.88, "hydrogen_bonds_accepted": 1, "angle_from_the_leaving_atom": 97}, {"atoms": "Si3–F8", "group": "F", "length_ang": 2.24, "bond_order": 0.2, "charge": -0.71, "hydrogen_bonds_accepted": 1, "angle_from_the_leaving_atom": 175}]}, {"point": "intermediate 1", "what": "an adduct", "molecules": "Si₂C₂H₈O₃F⁻ + HF + 3 H₂O", "free_energy_at_25_C_kJ_per_mol": {"ωB97M-V": 46.6, "PBE0-D3(BJ)": 48.1, "r²SCAN-D4": 37.3, "LC-ωPBE-D3(BJ)": 54.2, "ωB97M-V in C-PCM": 43.7}, "energy_without_thermal_terms_by_ωB97M-V_kJ_per_mol": -39.7, "centre": "Si3", "centre's_charge": 1.78, "centre's_neighbours": [{"atoms": "Si3–O6", "group": "O(Si), which leaves", "length_ang": 1.727, "bond_order": 0.56, "charge": -1.04, "hydrogen_bonds_accepted": 0}, {"atoms": "Si3–C2", "group": "CH(C)", "length_ang": 1.876, "bond_order": 0.75, "charge": -0.59, "angle_from_the_leaving_atom": 97}, {"atoms": "Si3–O4", "group": "OH", "length_ang": 1.699, "bond_order": 0.67, "charge": -0.87, "hydrogen_bonds_accepted": 1, "angle_from_the_leaving_atom": 90}, {"atoms": "Si3–O5", "group": "OH", "length_ang": 1.706, "bond_order": 0.66, "charge": -0.87, "hydrogen_bonds_accepted": 1, "angle_from_the_leaving_atom": 91}, {"atoms": "Si3–F8", "group": "F", "length_ang": 1.823, "bond_order": 0.41, "charge": -0.65, "hydrogen_bonds_accepted": 1, "angle_from_the_leaving_atom": 174}]}, {"point": "saddle 2", "what": "Between the two ends of its descents, Si3–O6 breaks and H22 moves from F9 to O6.", "unstable_mode_per_cm": "151i", "that_mode_mostly_changes": ["F9–H22", "O6–H22", "Si3–O6"], "free_energy_at_25_C_kJ_per_mol": {"ωB97M-V": 55.9, "PBE0-D3(BJ)": 57.4, "r²SCAN-D4": 45.9, "LC-ωPBE-D3(BJ)": 62.4, "ωB97M-V in C-PCM": 53.8}, "energy_without_thermal_terms_by_ωB97M-V_kJ_per_mol": -26.1, "centre": "Si3", "centre's_charge": 1.81, "centre's_neighbours": [{"atoms": "Si3–O6", "group": "OH(Si), which leaves", "length_ang": 1.984, "bond_order": 0.36, "charge": -0.93, "hydrogen_bonds_accepted": 0}, {"atoms": "Si3–C2", "group": "CH(C)", "length_ang": 1.862, "bond_order": 0.76, "charge": -0.59, "angle_from_the_leaving_atom": 91}, {"atoms": "Si3–O4", "group": "OH", "length_ang": 1.68, "bond_order": 0.7, "charge": -0.87, "hydrogen_bonds_accepted": 1, "angle_from_the_leaving_atom": 87}, {"atoms": "Si3–O5", "group": "OH", "length_ang": 1.671, "bond_order": 0.71, "charge": -0.88, "hydrogen_bonds_accepted": 1, "angle_from_the_leaving_atom": 88}, {"atoms": "Si3–F8", "group": "F", "length_ang": 1.696, "bond_order": 0.5, "charge": -0.65, "hydrogen_bonds_accepted": 0, "angle_from_the_leaving_atom": 176}], "other_changing_bonds": [{"atoms": "O6–H22", "length_ang": 1.185, "bond_order": 0.44}, {"atoms": "F9–H22", "length_ang": 1.158, "bond_order": 0.39}]}, {"point": "the products' complex", "molecules": "SiC₂H₅O₂F + SiH₄O + F⁻ + 3 H₂O", "free_energy_at_25_C_kJ_per_mol": {"ωB97M-V": 21.5, "PBE0-D3(BJ)": 16.6, "r²SCAN-D4": 7.1, "LC-ωPBE-D3(BJ)": 30.4, "ωB97M-V in C-PCM": 22.1}, "energy_without_thermal_terms_by_ωB97M-V_kJ_per_mol": -63.6, "centre": "Si3", "centre's_charge": 1.88, "centre's_neighbours": [{"atoms": "Si3–O6", "group": "OH(Si), which leaves", "length_ang": 4.52, "bond_order": 0, "charge": -0.9, "hydrogen_bonds_accepted": 2}, {"atoms": "Si3–C2", "group": "CH(C)", "length_ang": 1.844, "bond_order": 0.76, "charge": -0.63}, {"atoms": "Si3–O4", "group": "OH", "length_ang": 1.633, "bond_order": 0.77, "charge": -0.92, "hydrogen_bonds_accepted": 1}, {"atoms": "Si3–O5", "group": "OH", "length_ang": 1.621, "bond_order": 0.8, "charge": -0.95, "hydrogen_bonds_accepted": 0}, {"atoms": "Si3–F8", "group": "F", "length_ang": 1.622, "bond_order": 0.61, "charge": -0.59, "hydrogen_bonds_accepted": 0}]}], "barrier": {"at_25_C_kJ_per_mol": {"ωB97M-V": 59.2, "PBE0-D3(BJ)": 60.0, "r²SCAN-D4": 48.2, "LC-ωPBE-D3(BJ)": 67.1, "ωB97M-V in C-PCM": 59.2}, "range_over_the_methods_kJ_per_mol": 18.9, "that_range_as_percent_of_ωB97M-V's_barrier": 32, "by_ωB97M-V_it_runs": "from the separate reactants to saddle 1", "its_parts_by_ωB97M-V_kJ_per_mol": {"energy_in_a_vacuum": -100.4, "the_continuum": 74.8, "zero_point_energy": 17.1, "thermal_enthalpy": -9.6, "minus_T_times_entropy": 77.4}, "the_same_rise_by_the_structures'_B3LYP-D4_kJ_per_mol": 71.1}, "rates": [{"celsius": 25, "barrier_by_ωB97M-V_kJ_per_mol": 59.2, "log10_of_the_rate_per_second_with_1_mol_per_L_of_etchant": {"ωB97M-V": 2.4, "PBE0-D3(BJ)": 2.3, "r²SCAN-D4": 4.3, "LC-ωPBE-D3(BJ)": 1.0, "ωB97M-V in C-PCM": 2.4}, "log10_of_the_dilute_rate_constant_from_the_separate_reactants_by_ωB97M-V_L_per_mol_s": 2.4}, {"celsius": 80, "barrier_by_ωB97M-V_kJ_per_mol": 72.6, "log10_of_the_rate_per_second_with_1_mol_per_L_of_etchant": {"ωB97M-V": 2.1, "PBE0-D3(BJ)": 2.0, "r²SCAN-D4": 3.8, "LC-ωPBE-D3(BJ)": 1.0, "ωB97M-V in C-PCM": 2.1}}], "net_reaction": {"about": "That bond's reaction with the neutral reagent, between separate molecules in the continuum with no explicit water, each at 1 mol/L but for water, which is pure. Against eight measured equilibria, ωB97M-V's net reactions are 28 kJ/mol (109%) too favourable for the four in which HF replaces a borate's OH, and 6 (47%) off on average for the rest. Against the NBS tables (Wagman et al., J. Phys. Chem. Ref. Data 11, Suppl. 2, 1982), ωB97M-V in SMD hydrates a lone HF 14 kJ/mol (43%) too weakly, and a water 4 kJ/mol (16%) too strongly, which by itself makes the side with HF too high.", "smiles": "C=C[Si](O)(O)O[SiH3] + F >> C=C[Si](O)(O)F + O[SiH3]", "free_energy_at_25_C_kJ_per_mol": {"ωB97M-V": -32.1, "PBE0-D3(BJ)": -29.7, "r²SCAN-D4": -34.4, "LC-ωPBE-D3(BJ)": -28.5, "CCSD(T)": -30.1, "ωB97M-V in C-PCM": -28.8}, "energy_without_thermal_terms_by_ωB97M-V_kJ_per_mol": -26.3}, "other_saddles_or_held_points": {"about": "These are the structures' own B3LYP-D4 energies, with no thermal terms, above the reactants' complex. None is on the paths above.", "list": [{"between": ["the products' complex", "an adduct"], "is_a_saddle": true, "energy_kJ_per_mol": 46.1, "changing_bonds_ang": ["Si–O 2.20"]}, {"between": ["intermediate 1", "an adduct"], "is_a_saddle": true, "energy_kJ_per_mol": 47.4, "changing_bonds_ang": ["Si–O 1.96", "O–H 1.11", "F–H 1.24"]}, {"between": ["intermediate 1", "an adduct"], "is_a_saddle": true, "energy_kJ_per_mol": 52.3, "changing_bonds_ang": ["O–H 1.30", "F–H 1.23", "O–H 1.13", "O–H 1.13"]}, {"between": ["the reactants' complex", "an adduct"], "is_a_saddle": true, "energy_kJ_per_mol": 72.4, "changing_bonds_ang": ["Si–F 2.46", "O–H 1.43", "F–H 1.00"]}]}, "starts_in_the_search": 8697, "series": ["Si(OH)₂R–OSiH₃, in which what changes is the group R on the centre", "Si(CH=CH₂)(OH)₂–OSiH₃ with each etchant"], "structures_ang": {"the separate cluster": ["C -1.118 0.999 1.695", "C -0.711 -0.279 1.630", "Si 0.383 -0.947 0.309", "O 1.824 -1.505 0.879", "O -0.372 -2.251 -0.342", "O 0.685 0.202 -0.809", "Si 0.195 1.122 -2.082", "H -1.760 1.365 2.504", "H -0.826 1.739 0.941", "H -1.037 -0.968 2.422", "H 2.472 -0.868 1.216", "H 0.104 -2.807 -0.979", "H 0.325 2.551 -1.716", "H 1.055 0.826 -3.252", "H -1.219 0.820 -2.415"], "the reactants' complex": ["C -1.247 1.151 -3.625", "C -0.805 1.675 -2.471", "Si -0.407 0.687 -0.964", "O 1.183 0.793 -0.545", "O -1.363 1.206 0.253", "O -0.637 -0.897 -1.300", "Si -1.275 -2.361 -0.930", "F 1.305 2.457 3.029", "F 1.991 2.781 0.870", "O 0.541 -1.843 2.601", "O 2.281 -1.481 0.524", "O -0.670 0.627 2.745", "H -1.406 0.073 -3.743", "H -1.471 1.771 -4.500", "H -0.666 2.764 -2.417", "H 1.499 1.584 -0.022", "H -1.119 0.975 1.198", "H -2.012 -2.297 0.356", "H -0.180 -3.355 -0.820", "H -2.203 -2.773 -2.011", "H 1.642 2.623 1.994", "H 1.157 -1.785 1.827", "H -0.099 -2.533 2.367", "H 2.224 -2.172 -0.152", "H 1.916 -0.670 0.092", "H -0.238 -0.263 2.719", "H 0.058 1.264 2.924"], "saddle 1": ["C -1.321 -0.360 -2.314", "C -1.483 0.289 -1.149", "Si -1.392 -0.531 0.520", "O -2.802 -0.559 1.395", "O 0.033 -0.466 1.395", "O -1.317 -2.153 0.111", "Si -0.221 -3.366 0.131", "F -1.436 1.584 1.257", "F 2.396 2.344 1.885", "O 2.641 -0.060 0.440", "O 1.563 1.404 -1.664", "O 0.583 2.881 0.443", "H -1.105 -1.433 -2.355", "H -1.402 0.155 -3.279", "H -1.700 1.362 -1.190", "H -2.996 0.326 1.745", "H 0.117 0.386 1.851", "H 1.061 -2.948 -0.492", "H -0.777 -4.503 -0.643", "H 0.057 -3.824 1.517", "H -0.247 2.392 0.758", "H 1.758 -0.392 0.713", "H 2.755 0.732 1.003", "H 2.025 0.824 -1.012", "H 0.786 0.884 -1.932", "H 0.856 2.430 -0.397", "H 1.569 2.602 1.264"], "intermediate 1": ["C -2.485 -2.138 1.777", "C -2.377 -0.888 1.300", "Si -0.946 -0.205 0.297", "O -0.929 -0.344 -1.397", "O 0.227 0.770 1.061", "O 0.083 -1.587 0.407", "Si 1.269 -2.124 1.377", "F -1.910 1.325 0.064", "F 1.801 3.374 -1.434", "O -1.000 3.460 -1.387", "O 2.365 1.224 -0.562", "O 1.573 -0.521 -2.466", "H -3.359 -2.466 2.353", "H -1.710 -2.892 1.610", "H -3.210 -0.204 1.513", "H -1.439 0.349 -1.841", "H -0.078 1.676 1.219", "H 0.992 -1.861 2.817", "H 2.584 -1.510 1.051", "H 1.399 -3.595 1.201", "H 0.643 -0.543 -2.123", "H -1.296 2.692 -0.856", "H -0.024 3.412 -1.385", "H 2.201 0.560 -1.287", "H 1.654 1.030 0.104", "H 1.907 -1.423 -2.352", "H 2.063 2.430 -1.059"], "saddle 2": ["C -2.185 2.353 1.229", "C -2.127 1.014 1.196", "Si -0.988 0.015 0.113", "O -0.359 -1.443 0.661", "O -0.477 0.604 -1.365", "O 0.593 0.894 0.928", "Si 0.828 1.398 2.495", "F -2.270 -0.813 -0.628", "F 2.153 1.407 -0.737", "O -0.409 -3.517 -1.156", "O 2.824 -0.885 -2.115", "O 0.230 -1.553 -3.056", "H -2.933 2.891 1.823", "H -1.487 2.977 0.658", "H -2.870 0.453 1.781", "H 0.508 -1.381 1.086", "H 0.338 -4.103 -0.963", "H 0.448 2.817 2.687", "H 2.274 1.249 2.792", "H 0.038 0.542 3.408", "H 0.366 1.088 -1.389", "H 1.435 1.158 0.137", "H -0.392 -2.838 -0.440", "H 2.620 -0.067 -1.616", "H 1.957 -1.162 -2.485", "H 0.007 -2.318 -2.478", "H -0.123 -0.780 -2.565"], "the products' complex": ["C -1.092 -1.139 -3.410", "C -1.852 -1.318 -2.316", "Si -2.129 -0.014 -1.041", "O -2.049 -0.610 0.477", "O -1.234 1.315 -1.287", "O 1.267 1.012 1.759", "Si 2.612 1.433 2.623", "F -3.663 0.499 -1.159", "F 1.231 1.191 -0.735", "O -1.432 1.404 2.466", "O 1.569 -1.391 -1.157", "O 0.273 -1.595 1.281", "H -0.943 -1.934 -4.150", "H -0.585 -0.189 -3.611", "H -2.332 -2.295 -2.171", "H -1.195 -1.049 0.778", "H -1.822 0.756 1.848", "H 2.952 2.865 2.422", "H 3.783 0.609 2.225", "H 2.297 1.192 4.050", "H -0.245 1.290 -1.080", "H 1.273 1.120 0.743", "H -0.472 1.331 2.281", "H 0.916 -1.638 -1.830", "H 1.481 -0.405 -1.074", "H 0.634 -0.758 1.645", "H 0.758 -1.683 0.424"]}, "run_times": ["search by a learned potential (OrbMol-v2) plus a model of solvation (27 atoms): 731 s on 32 vCPUs (AMD EPYC).", "convergence of saddles, with the descents to their ends, by B3LYP-D4 in C-PCM water, in PySCF, 6 runs (27 atoms): 499 to 678 s each on 8 vCPUs (AMD EPYC).", "relaxation of the lowest candidates by B3LYP-D4 in C-PCM water, in PySCF, 3 runs (27 atoms): 420 to 509 s each on 8 vCPUs (AMD EPYC, Intel Xeon).", "vibrations by B3LYP-D4 in C-PCM water, in PySCF, 6 runs (15 to 27 atoms): 150 to 1,249 s each on 16 vCPUs (AMD EPYC, Intel Xeon).", "def2-TZVPD single points in PySCF, in four functionals in SMD water, and in ωB97M-V also in C-PCM and a vacuum, 12 runs (2 to 27 atoms): 11 to 1,327 s each on 4 vCPUs (AMD EPYC, Intel Xeon).", "search by a learned potential (OrbMol-v2) plus a model of solvation, 3 runs (11 to 15 atoms): 30 to 333 s each on 16 vCPUs (AMD EPYC).", "relaxation of the lowest candidates by B3LYP-D4 in C-PCM water, in PySCF, 5 runs (2 to 15 atoms): 12 to 187 s each on 4 vCPUs (AMD EPYC).", "vibrations by B3LYP-D4 in C-PCM water, in PySCF, 4 runs (2 to 12 atoms): 7 to 189 s each on 4 vCPUs (AMD EPYC).", "search by a learned potential (OrbMol-v2) plus a model of solvation, 2 runs (2 to 6 atoms): 11 to 18 s each on 4 vCPUs (AMD EPYC)."]}